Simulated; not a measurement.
{"formula": "PbSe", "space_group": "Fm-3m", "property": "the electronic and static permittivities, Born charges and optical vibrations at Γ", "method": {"name": "the dielectric response, starting from the crystal as relaxed in revPBE", "program": "our DFT code", "run_in": "revPBE", "as_run": ["Our DFT code calculated the response to a field and the vibrations at Γ by perturbation theory in revPBE, for the relaxed crystal."], "by_quantity": ["birefringence: revPBE, of the electrons alone, at long wavelengths; in size", "refractive index: revPBE, of the electrons alone, at long wavelengths"], "in_general": "Perturbation theory gives the electronic permittivity and, except in most magnets, the Born charges. Where it can't take the ground state's functional, another stands in. Harmonic vibrations give the ions' part. Against measurements, r²SCAN's electronic permittivity was typically 5% off (HSE06's 2%), at worst 31% high or 66% low, and the top frequency 3%. Across 120 crystals, r²SCAN's static permittivity was typically 4% off below 20, and 21% above. Our DFT code gives the electrons' response and force constants. A repeat uses VASP. Our own scripts take slopes where runs give only forces or Berry phases, impose symmetry and sum rules, find the modes, and apply Gonze and Lee's formulas."}, "notes": ["Our DFT code calculated the response to a field and the vibrations at Γ by perturbation theory in revPBE, for the relaxed crystal."], "caution": "Some of these results are doubtful; see the notes after them.", "structure": {"cell": {"a": 6.274}, "sites": [["Pb", "4a", 0, 0, 0], ["Se", "4b", 0.5, 0.5, 0.5]], "relaxed_in": "revPBE", "starting_structure": "a measured one from the Crystallography Open Database"}, "values": {"electronic_permittivity": 18.49, "static_permittivity": null, "refractive_index": 4.3, "birefringence": 0, "lowest_optical_vibration_at_Γ_in_cm⁻¹": 7, "highest_vibration_at_Γ_without_the_longitudinal_shift_in_cm⁻¹": 7, "highest_vibration_at_Γ_with_the_longitudinal_shift_in_cm⁻¹": 132}, "notes_on_the_results": {"notes": ["Electronic permittivity ε∞, with the ions held: 18.49. Well below the gap and above the vibrations, the mean gives a refractive index of 4.300. In revPBE, whose gaps are usually too narrow, the least direct gap is only 0.57 eV, and spin–orbit coupling is left out, so the index and the figures that follow from it may be far off.", "Born charges in e, as means over directions: Pb +4.79, Se −4.79.", "The static permittivity is too unsure to count as a result. A polar vibration, at 7 cm⁻¹, is too near zero to tell whether the crystal would distort, since for such a vibration a real frequency under 20 cm⁻¹ can't be told from an imaginary one. As calculated, the static permittivity would be 7397.", "Optical vibrations at Γ, without the longitudinal shift, in cm⁻¹: 7* (×3). Those marked * are infrared-active. With the field that a long polar wave brings, the highest frequency in any direction is 132 cm⁻¹."], "on_the_method": {"caveats": ["In revPBE, whose gaps are usually too narrow, the least direct gap is only 0.57 eV, and spin–orbit coupling is left out, so the index and the figures that follow from it may be far off.", "The static permittivity is too unsure to count as a result. A polar vibration, at 7 cm⁻¹, is too near zero to tell whether the crystal would distort, since for such a vibration a real frequency under 20 cm⁻¹ can't be told from an imaginary one."]}}, "run_times": {"this_calculation": ["Our DFT code, revPBE DFPT Γ-point phonons, permittivity and Born charges with their ground state (2 atoms, 9×9×9 k-mesh, 12×12×12 k-mesh for the field's response in a reduced basis): 28 s on 4 vCPUs (Intel Xeon).", "Our DFT code, revPBE DFPT Γ-point phonons with their ground state (2 atoms, 13×13×13 k-mesh): 23 s on 4 vCPUs (Intel Xeon).", "Together these used 3.4 vCPU-minutes."]}}